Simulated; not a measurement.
{"formula": "KNiIO6", "space_group": "P312", "property": "elastic stiffness", "method": {"name": "r²SCAN, from the stresses under strains of about 1% with the atoms relaxed, at 0 K", "program": "dft", "known_error": "In our tests of r²SCAN on semiconductors and insulators without moments, the bulk modulus was typically 6% from the measured one (167 crystals), and the shear modulus 4%, mostly too high (57)."}, "notes": ["The constants are the independent ones, in Voigt's notation, with x along a and y in the plane of a and b.", "The first three moduli are a polycrystal's, as Hill's means of Reuss's and Voigt's bounds, and they give the sound speeds and the Debye temperature. The hydrostatic bulk modulus is a single crystal's, in the limit of zero pressure. The minimum conductivity is Cahill's estimate of what vibrations alone would carry in the same solid fully disordered, at high temperature, and isn't the crystal's.", "An elastically stable crystal can still have unstable vibrations.", "The values leave out spin–orbit coupling.", "The remaining notes are on the crystal's structure and ground state.", "The gap in r²SCAN is typically 20 to 30% too narrow, by our tests."], "caution": "Some of these results are doubtful; see the notes after them.", "values": {"bulk_modulus_GPa": 62.6, "shear_modulus_GPa": 33.4, "young_modulus_GPa": 85.1, "poisson_ratio": 0.27, "elastically_stable": true, "elastic_constants_GPa": {"C11": 191, "C12": 72.9, "C13": 22.6, "C33": 59.4, "C44": 17.2, "C15": -6.4}, "density_g_per_cm3": 4.12, "hydrostatic_bulk_modulus_GPa": 50.1, "bulk_modulus_bounds_GPa": [50.1, 75.2], "shear_modulus_bounds_GPa": [26.7, 40.2], "universal_anisotropy_index": 3.0, "bulk_over_shear_modulus": 1.87, "young_moduli_along_x_y_z_GPa": [155, 155, 55.5], "linear_compressibilities_along_x_y_z_per_TPa": [2.51, 2.51, 14.9], "longitudinal_sound_speed_km_per_s": 5.1, "transverse_sound_speed_km_per_s": 2.85, "mean_sound_speed_km_per_s": 3.17, "debye_temperature_K": 388, "minimum_lattice_thermal_conductivity_W_per_m_K": 1.0}, "structure": {"cell": {"a": 4.954, "c": 6.076}, "sites": [["K", "1a", 0, 0, 0], ["Ni", "1d", "1/3", "2/3", 0.5], ["I", "1f", "2/3", "1/3", 0.5], ["O", "6l", 0.0028, 0.3769, 0.6733]], "relaxed_in": "r²SCAN", "starting_structure": "a calculated one from the Materials Project"}, "ground_state": {"method": "r²SCAN", "program": "dft", "energy_above_hull_meV_per_atom": 0, "magnetic_order": "none"}, "notes_on_the_results": {"notes": ["The crystal is so anisotropic that its polycrystal's moduli are only a rough guide."]}, "run_times": {"this_property": ["r²SCAN relaxation in a fixed cell for the elastic constants, 4 runs (9 atoms, 180 k-points, 5 steps): 11 to 17 s each on 16 vCPUs (AMD EPYC), summing to 57 s.", "r²SCAN relaxation in a fixed cell for the elastic constants (9 atoms, 180 k-points, 1 step): 14 s on 4 vCPUs (AMD EPYC).", "Together these used 16 vCPU-minutes."]}}